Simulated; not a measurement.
{"material": "amorphous Zr₀.₆Ga₀.₄O₁.₁N₀.₄₇ on 4H-SiC", "family": "amorphous insulators on GaN and silicon carbide", "design": {"channel": "4H-SiC", "host": "Zr", "guest": "Ga", "share": 0.4, "nitrogen": 0.3}, "what": "one cell of amorphous Zr₀.₆Ga₀.₄O₁.₁N₀.₄₇", "formula": "Ga17Zr26N21O46", "method": "Quenched from the melt with the learned potential PET-MAD, which also gave the vibrations, and relaxed with its cell in r²SCAN (our DFT code). The gap with vibrations is from one snapshot, so its difference from the gap at rest is noisy. A gap is at Γ. It passes over one filled level for every 20 anions, and up to as many empty ones that are spread over fewer than ten atoms. The optical permittivity is from r²SCAN in VASP.", "check_against_measurements": {"summary": "Barriers for holes were compared with 18 photoemission values from three groups, mostly of simple oxides on GaN. A change of insulator within one group's values was 0.63 eV off, against 1.03 eV for predicting no change, but among the metal oxides alone it was hardly better than predicting no change. Barriers for electrons failed the same check (1.6 eV off, no better than no change), and oxynitrides, the interface's own dipole and the other properties are unchecked.", "properties": {"barrier for holes": {"bar": "missed, with an error in a change of 0.63 eV, where 0.5 was allowed and predicting no change gives 1.03", "least_change_taken_as_resolved": "0.65 eV"}}, "failed": {"barrier for electrons": "an error in a change of 1.63 eV, against a bar of 0.50 and 1.60 for predicting no change"}}, "known_limit": "Against 12 measured cases on GaN and SiC, ten of this method's conduction edges were within about 0.8 eV, as often high as low. MgO's was about 3 eV too low, and that of an oxide of Al and Ti 1.5 eV too high. So a change in the barrier for electrons between insulators was no better than predicting none.", "caveats": ["By our own rule, a cell is partly crystallised if its cations' strongest Bragg peak is over half a perfect crystal's. Glassy ones have 0.15 to 0.4 of it, and some lie between.", "The hybrid's gaps of these glasses can miss those of real films by about 2 eV either way. Silica's is 9.9 eV against a measured 8.9 (Afanas'ev and Stesmans, 2000), and MgO's barriers on GaN are 2.3 eV for holes and 0.1 for electrons, against a measured 1.2 and 2.8 (Supardan and colleagues, 2019)."], "quench_ps": 14.1, "partly_crystallised": false, "density_g_cm3": 5.13, "optical_permittivity_zz": 4.847, "gap_ev": {"r2scan": 2.929, "hse06": 3.787, "dielectric_dependent_pbe0": 4.179, "dielectric_dependent_pbe0_with_vibrations": 4.032}, "cations": {"Ga": {"anions_around": 3.941, "median_bond_angstrom": 1.895}, "Zr": {"anions_around": 6.154, "median_bond_angstrom": 2.15}}, "largest_force_left_ev_angstrom": 0.051, "structure_from_learned_potential": {"lattice_angstrom": [[11.447, 0.0, 0.0], [0.0, 11.447, 0.0], [0.0, 0.0, 11.447]], "sites_fractional": [["Ga", 0.0652, 0.7543, 0.7844], ["O", 0.5581, 0.4865, 0.9722], ["O", 0.7234, 0.9122, 0.9067], ["Zr", 0.0463, 0.1572, 0.8755], ["N", 0.1339, 0.3683, 0.5906], ["Zr", 0.2468, 0.2016, 0.5948], ["O", 0.9904, 0.2787, 0.7571], ["O", 0.3026, 0.6328, 0.5932], ["Zr", 0.7163, 0.8307, 0.7307], ["N", 0.78, 0.8814, 0.2735], ["O", 0.9332, 0.3536, 0.4205], ["O", 0.009, 0.6079, 0.7515], ["O", 0.8133, 0.9021, 0.5972], ["Zr", 0.0667, 0.441, 0.7401], ["N", 0.6123, 0.7228, 0.4498], ["Zr", 0.6021, 0.3861, 0.3491], ["Zr", 0.6561, 0.0858, 0.8966], ["Zr", 0.0376, 0.7298, 0.0774], ["Zr", 0.2302, 0.0925, 0.1734], ["O", 0.5131, 0.9327, 0.2767], ["Zr", 0.8763, 0.4854, 0.3277], ["O", 0.8671, 0.6451, 0.0263], ["O", 0.8702, 0.4423, 0.7119], ["Zr", 0.9674, 0.2605, 0.5643], ["O", 0.8948, 0.637, 0.4385], ["Zr", 0.533, 0.3941, 0.6525], ["N", 0.1981, 0.4648, 0.8561], ["Ga", 0.3445, 0.2964, 0.291], ["O", 0.6399, 0.2399, 0.2706], ["Zr", 0.462, 0.9681, 0.6925], ["N", 0.0532, 0.0571, 0.2496], ["N", 0.3869, 0.6773, 0.9277], ["Zr", 0.3274, 0.1023, 0.8962], ["Zr", 0.8117, 0.3027, 0.8285], ["Zr", 0.14, 0.4598, 0.2264], ["N", 0.1653, 0.7836, 0.4057], ["Ga", 0.3001, 0.3444, 0.8347], ["Ga", 0.9024, 0.9787, 0.1968], ["O", 0.2218, 0.5142, 0.3693], ["O", 0.7705, 0.0866, 0.4522], ["N", 0.629, 0.2861, 0.7648], ["O", 0.2002, 0.2063, 0.7927], ["Ga", 0.7064, 0.1926, 0.1361], ["N", 0.1448, 0.7335, 0.926], ["N", 0.1081, 0.8274, 0.6465], ["Zr", 0.7099, 0.526, 0.0606], ["Ga", 0.2647, 0.784, 0.2744], ["O", 0.4737, 0.5041, 0.5107], ["O", 0.7265, 0.4904, 0.4336], ["O", 0.5397, 0.8005, 0.7156], ["Ga", 0.5528, 0.3262, 0.9225], ["Ga", 0.3766, 0.5572, 0.2095], ["O", 0.6463, 0.0179, 0.713], ["Ga", 0.0165, 0.7249, 0.3857], ["O", 0.7904, 0.4623, 0.9134], ["N", 0.145, 0.1282, 0.0198], ["Ga", 0.2351, 0.7786, 0.5565], ["N", 0.9237, 0.8813, 0.0585], ["N", 0.6522, 0.686, 0.1382], ["N", 0.2385, 0.5509, 0.1158], ["N", 0.4498, 0.4227, 0.2588], ["Zr", 0.616, 0.7865, 0.2847], ["Zr", 0.9865, 0.9511, 0.6375], ["O", 0.2746, 0.9505, 0.2917], ["O", 0.9543, 0.2734, 0.9782], ["O", 0.8963, 0.8038, 0.8084], ["Zr", 0.6728, 0.147, 0.5774], ["O", 0.0092, 0.6179, 0.2489], ["Zr", 0.4101, 0.985, 0.4183], ["Ga", 0.899, 0.947, 0.9067], ["N", 0.7435, 0.6654, 0.6636], ["O", 0.3591, 0.0218, 0.0624], ["O", 0.4052, 0.7068, 0.2609], ["O", 0.8556, 0.1343, 0.1613], ["O", 0.2651, 0.0753, 0.4692], ["Zr", 0.1184, 0.9884, 0.3984], ["O", 0.595, 0.2967, 0.5118], ["Ga", 0.7436, 0.6374, 0.5059], ["Ga", 0.5269, 0.6211, 0.8751], ["O", 0.7366, 0.4499, 0.2153], ["Ga", 0.806, 0.9336, 0.4291], ["N", 0.386, 0.8537, 0.5425], ["Ga", 0.4877, 0.0429, 0.1588], ["O", 0.4933, 0.0352, 0.8688], ["O", 0.028, 0.991, 0.8116], ["N", 0.4026, 0.2637, 0.929], ["O", 0.3271, 0.2979, 0.4569], ["Zr", 0.0099, 0.2284, 0.1392], ["O", 0.8437, 0.1041, 0.8687], ["O", 0.4001, 0.1425, 0.259], ["Zr", 0.2868, 0.4657, 0.5212], ["O", 0.5252, 0.5583, 0.725], ["O", 0.9682, 0.8928, 0.4411], ["O", 0.9741, 0.3963, 0.1923], ["N", 0.0587, 0.1031, 0.5566], ["Zr", 0.7565, 0.7839, 0.0353], ["O", 0.6262, 0.0511, 0.0838], ["N", 0.1908, 0.2777, 0.2168], ["Ga", 0.2966, 0.8029, 0.8971], ["O", 0.5204, 0.0529, 0.5326], ["O", 0.157, 0.8069, 0.1604], ["Ga", 0.2528, 0.5822, 0.9548], ["O", 0.309, 0.9303, 0.8106], ["O", 0.3623, 0.3554, 0.6757], ["N", 0.6875, 0.2539, 0.9854], ["Zr", 0.8344, 0.5949, 0.7959], ["O", 0.8194, 0.2153, 0.6481], ["O", 0.3632, 0.114, 0.6937], ["Zr", 0.4859, 0.6832, 0.5805], ["O", 0.6828, 0.6844, 0.8918]]}, "structure_after_r2scan": {"lattice_angstrom": [[11.527, -0.082, -0.006], [-0.082, 11.322, -0.009], [-0.006, -0.009, 11.378]], "sites_fractional": [["Ga", 0.0687, 0.7581, 0.7841], ["O", 0.5595, 0.4841, 0.9743], ["O", 0.7257, 0.9093, 0.9138], ["Zr", 0.0462, 0.1577, 0.8724], ["N", 0.1356, 0.369, 0.5904], ["Zr", 0.249, 0.2023, 0.5953], ["O", 0.9891, 0.2796, 0.7532], ["O", 0.3065, 0.6343, 0.5974], ["Zr", 0.7137, 0.8297, 0.7344], ["N", 0.7773, 0.8733, 0.2556], ["O", 0.9324, 0.3544, 0.4178], ["O", 0.0083, 0.61, 0.7543], ["O", 0.8108, 0.8914, 0.5915], ["Zr", 0.0664, 0.4436, 0.7391], ["N", 0.6166, 0.7292, 0.453], ["Zr", 0.6025, 0.3849, 0.3475], ["Zr", 0.6575, 0.0833, 0.8986], ["Zr", 0.036, 0.7346, 0.0768], ["Zr", 0.2295, 0.0912, 0.1702], ["O", 0.5131, 0.9389, 0.2794], ["Zr", 0.8771, 0.4864, 0.3241], ["O", 0.863, 0.651, 0.0437], ["O", 0.8684, 0.4443, 0.7085], ["Zr", 0.9698, 0.2596, 0.5611], ["O", 0.8966, 0.6354, 0.4418], ["Zr", 0.5341, 0.3921, 0.654], ["N", 0.1983, 0.4677, 0.8539], ["Ga", 0.344, 0.3, 0.2874], ["O", 0.6343, 0.2348, 0.2704], ["Zr", 0.4633, 0.9688, 0.6938], ["N", 0.0549, 0.058, 0.2482], ["N", 0.3907, 0.6788, 0.9407], ["Zr", 0.3258, 0.1024, 0.8938], ["Zr", 0.8123, 0.3034, 0.826], ["Zr", 0.141, 0.4633, 0.23], ["N", 0.1679, 0.7837, 0.4065], ["Ga", 0.3007, 0.3475, 0.8356], ["Ga", 0.906, 0.9808, 0.1953], ["O", 0.2174, 0.5172, 0.3759], ["O", 0.7604, 0.071, 0.4435], ["N", 0.6302, 0.2857, 0.7664], ["O", 0.1997, 0.2091, 0.7928], ["Ga", 0.708, 0.192, 0.1379], ["N", 0.147, 0.7347, 0.9265], ["N", 0.1063, 0.8269, 0.6409], ["Zr", 0.7108, 0.5261, 0.0601], ["Ga", 0.2644, 0.7835, 0.2729], ["O", 0.4775, 0.5062, 0.5132], ["O", 0.7257, 0.4937, 0.4269], ["O", 0.5374, 0.8001, 0.7251], ["Ga", 0.5539, 0.3236, 0.9228], ["Ga", 0.3858, 0.5603, 0.1979], ["O", 0.649, 0.0136, 0.7106], ["Ga", 0.0191, 0.7238, 0.3883], ["O", 0.798, 0.464, 0.9151], ["N", 0.1453, 0.1267, 0.0172], ["Ga", 0.2388, 0.78, 0.5576], ["N", 0.9302, 0.8856, 0.0559], ["N", 0.6431, 0.6796, 0.1431], ["N", 0.2419, 0.5536, 0.1185], ["N", 0.4515, 0.4265, 0.2585], ["Zr", 0.5977, 0.7811, 0.2847], ["Zr", 0.981, 0.9461, 0.6347], ["O", 0.2756, 0.9513, 0.2923], ["O", 0.9581, 0.2732, 0.9768], ["O", 0.895, 0.8034, 0.8024], ["Zr", 0.6753, 0.1424, 0.5702], ["O", 0.0112, 0.6215, 0.2495], ["Zr", 0.4092, 0.9888, 0.4194], ["Ga", 0.8974, 0.9458, 0.9044], ["N", 0.7303, 0.6603, 0.6656], ["O", 0.358, 0.0182, 0.0603], ["O", 0.4087, 0.7122, 0.2591], ["O", 0.8565, 0.1367, 0.163], ["O", 0.262, 0.0736, 0.471], ["Zr", 0.1175, 0.9855, 0.3978], ["O", 0.5997, 0.2978, 0.5122], ["Ga", 0.7451, 0.6376, 0.5064], ["Ga", 0.5288, 0.624, 0.8813], ["O", 0.7393, 0.4425, 0.2119], ["Ga", 0.7997, 0.9174, 0.4196], ["N", 0.3906, 0.8547, 0.5441], ["Ga", 0.4859, 0.0461, 0.1578], ["O", 0.4945, 0.0409, 0.8674], ["O", 0.0262, 0.9895, 0.8081], ["N", 0.4017, 0.2646, 0.9292], ["O", 0.3281, 0.299, 0.4554], ["Zr", 0.0124, 0.2298, 0.1384], ["O", 0.8437, 0.104, 0.8642], ["O", 0.3971, 0.1459, 0.2551], ["Zr", 0.2894, 0.4675, 0.5227], ["O", 0.5174, 0.555, 0.7324], ["O", 0.964, 0.8871, 0.4307], ["O", 0.9778, 0.3986, 0.1898], ["N", 0.0534, 0.0989, 0.5525], ["Zr", 0.7561, 0.7913, 0.0586], ["O", 0.6246, 0.0488, 0.0838], ["N", 0.1908, 0.2808, 0.2165], ["Ga", 0.3012, 0.8046, 0.9066], ["O", 0.514, 0.0621, 0.5371], ["O", 0.1576, 0.8108, 0.1594], ["Ga", 0.2515, 0.5842, 0.9564], ["O", 0.312, 0.9268, 0.8107], ["O", 0.3631, 0.353, 0.6753], ["N", 0.6892, 0.2523, 0.9855], ["Zr", 0.8332, 0.596, 0.7947], ["O", 0.8193, 0.2148, 0.6409], ["O", 0.3583, 0.1112, 0.6966], ["Zr", 0.4909, 0.6819, 0.5869], ["O", 0.6857, 0.682, 0.8993]]}, "run_times": ["r²SCAN and HSE06 on the channel's crystal in our DFT code (8 atoms): 8 s on 16 vCPUs (Intel Xeon).", "melt, quench and vibrations of the glass with PET-MAD, 6 runs (110 atoms): 1,210 to 2,549 s each on 4 vCPUs (AMD EPYC, Intel Xeon).", "r²SCAN relaxation of the glass in our DFT code, 6 runs (110 atoms): 257 to 848 s each on 16 vCPUs (Intel Xeon).", "levels of the glass in our DFT code, once with HSE06 and twice with dielectric-dependent PBE0, 6 runs (110 atoms): 378 to 1,066 s each on 16 vCPUs (Intel Xeon).", "melt and quench of the insulator on the channel with PET-MAD, 10 runs (281 atoms): 705 to 1,694 s each on 16 vCPUs (AMD EPYC, Intel Xeon).", "r²SCAN relaxation of the stack in our DFT code, 10 runs (377 atoms): 244 to 441 s each on 16 vCPUs (Intel Xeon)."]}